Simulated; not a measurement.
{"formula": "YPt8Ag3", "space_group": "R3m", "property": "Bader charges", "method": {"name": "r²SCAN, with Bader's analysis of the density", "program": "our DFT code", "known_error": "In our tests on over 100 crystals, our DFT code's and VASP's mean charges of an element differed by 0.01 e in the median, and by about 0.3 e at most, in perchlorates, where our DFT code's match a calculation with all the electrons."}, "notes": ["Sites are numbered by element in the order of the structure's list, and are given only where an element's atoms differ by 0.05 e or more.", "A Bader charge is not an oxidation state: in a salt it's usually smaller, and in an alloy it also counts how the atoms share the space.", "Our own script averages the atoms' charges, and gives any maximum of the density on a bond between two like atoms of a non-metal or metalloid to those atoms.", "Electrons between the atoms, as in an electride, count as an atom's unless the density has a maximum there.", "The values leave out spin–orbit coupling."], "structure": {"cell": {"a": 5.292, "c": 25.964}, "sites": [["Y", "3a", 0, 0, 0], ["Pt", "3a", 0, 0, 0.1874], ["Pt", "3a", 0, 0, 0.6876], ["Pt", "9b", 0.1662, 0.8338, 0.2707], ["Pt", "9b", 0.1668, 0.8332, 0.7708], ["Ag", "3a", 0, 0, 0.3838], ["Ag", "3a", 0, 0, 0.502], ["Ag", "3a", 0, 0, 0.871]], "relaxed_in": "r²SCAN", "starting_structure": "a calculated one from the Alexandria database"}, "values": {"mean_charges_e": {"Y": 1.93, "Pt": -0.37, "Ag": 0.34}, "charges_of_unlike_sites_e": {"Pt1": -0.24, "Pt2": -0.49, "Pt3": -0.42, "Pt4": -0.32, "Ag1": 0.28, "Ag2": 0.39, "Ag3": 0.35}, "mean_basin_volumes_Å3": {"Y": 14.0, "Pt": 18.2, "Ag": 16.8}}, "ground_state": {"method": "r²SCAN", "program": "our DFT code", "energy_above_hull_meV_per_atom": 21, "magnetic_order": "none"}, "run_times": {"this_property": ["Our DFT code, r²SCAN single point with Bader charges (12 atoms, 500 k-points): 75 s on 4 vCPUs (Intel Xeon)."]}}